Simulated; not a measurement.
{"material": "amorphous SiO₂/largely crystalline HfO₂ with an oxide layer of 50% Eu and 50% La", "family": "dipole layers between amorphous silica and largely crystalline hafnia", "design": {"dopant": "La", "codopant": "Eu", "share": 50}, "added_cations_1e14_per_cm2": {"Eu": 3.63, "La": 3.63}, "method": "Learned potentials made this structure. NEP89 quenched the two films, and PET-MAD relaxed them, and then, with every mass set to 25 u, melted the middle of the stack at 5000 K, held it at 3200 K for 4.5 ps, cooled it to 1400 K in 9 ps and then to 100 K, and relaxed it. r²SCAN in VASP at 420 eV (PAW, Γ point, dipole correction) then relaxed it for up to 12 steps, towards 0.12 eV/Å. Atoms tagged 0 stayed where the potentials put them, and those tagged 2 moved as one body. A threshold shift is the vacuum step of a blank, which is the same stack with a layer of HfO₂, less this stack's. The learned potential is poor for open 4f shells, so it melted Y in place of Eu, and only the DFT relaxation tells the two apart. There Eu is trivalent, with its 4f electrons held in the core, so their levels are left out of the gap. Our DFT code has no PAW file of Eu, Gd or Yb with 4f in the core, so VASP calculated these cells. The undoped ones are our DFT code's.", "check_against_measurements": "This method missed its check: for six elements, differences between mean shifts were 0.32 V off, where 0.25 was allowed and predicting no change gives 0.44. That supports a large change's direction, and not its size. The other quantities are unchecked. No measured shift was compared for Eu.", "limits": "There is no silicon channel, gate metal or fixed charge, and the layer was put at the interface by hand. The potentials have no explicit long-range electrostatics. PET-MAD's energies favour large dipoles more than r²SCAN's do, so it probably exaggerates differences between layers. The slab's free faces can set its gap. The melt's height is fixed by an assumed volume for each oxide, which the added thickness mostly repeats.", "note": "This is one small glass. Its step scatters from glass to glass by 0.6 to 1.2 V, depending on the layer, so only the mean of many is a prediction. A state's shares are of its weight inside VASP's PAW spheres, and another division would give other shares.", "zero_of_the_shifts": "The blank only adds HfO₂ to HfO₂, which should shift nothing, yet its vacuum step lies 0.26 ± 0.05 V from that of the stack with no layer, for an unknown cause. So the zero of these shifts is unsure by about that much, and those from the blank were mostly more negative than the measured ones.", "threshold_shift_of_all_cells_V": {"mean": -0.536, "standard_error": 0.068, "cells": 127, "mean_from_the_stack_with_no_layer": -0.275}, "r2SCAN": {"vacuum_step_hafnia_less_silica_eV": -0.586, "slab_gap_eV": 4.019, "highest_filled_state_shares": {"Si": 0.0, "O": 0.94, "Hf": 0.05, "Eu": 0.0, "La": 0.01}, "lowest_empty_state_shares": {"Si": 0.07, "O": 0.21, "Hf": 0.05, "Eu": 0.48, "La": 0.2}, "threshold_shift_V": -0.942, "largest_force_left_eV_per_angstrom": 0.382, "dopants": {"Eu": {"effective_coordination_number": 4.85, "oxygen_bond_angstrom": 2.275, "share_of_its_oxygens_on_Si": 0.71, "share_of_its_oxygens_on_Hf": 0.18}, "La": {"effective_coordination_number": 5.27, "oxygen_bond_angstrom": 2.418, "share_of_its_oxygens_on_Si": 0.65, "share_of_its_oxygens_on_Hf": 0.45}}, "Si_O_Si_bridges": 40, "oxygens_on_one_Si": 16, "O_O_bonds": 0}, "structure_from_the_learned_potentials": {"cell_angstrom": [10.5, 10.5, 29.0], "elements": "Si O O O O O O O O O Si O Si O O Si Si Si O O O O Si O O O O O Si O O Si O O O Si Si O O O O O O O O Si O Si O O Si Si Si O Si Si Si Si O O Si O O Si O O O Si O O Si O O O Hf Hf Hf O O Hf Hf O O O O Hf O O O Hf O O Hf O O O Hf O O Hf Hf Hf O Hf O O O O Hf O Hf O O O Hf Hf O O O O Hf O Hf O Hf O O O O Hf O O O O O O O Hf O O O O Hf Hf O Eu O O O O Eu O La O O La Eu Eu O O O La O La", "tags": "10111111100010110000100100100100111111000100100010111111100011001100011121121111111122221112121212122121122122222111212221212212122211211121122211111111111111111111", "positions_angstrom": [[6.84, 4.377, 11.385], [1.604, 3.578, 8.432], [8.793, 1.783, 9.437], [10.089, 9.364, 11.872], [7.009, 5.809, 12.086], [8.4, 9.8, 9.767], [7.91, 0.43, 12.146], [4.143, 6.051, 10.653], [4.675, 9.217, 10.735], [5.848, 6.997, 8.794], [1.526, 3.075, 6.898], [8.261, 9.441, 5.167], [8.663, 3.14, 10.25], [1.726, 1.472, 6.833], [7.522, 7.338, 14.193], [0.638, 8.189, 12.378], [8.939, 3.014, 5.813], [4.393, 4.19, 6.84], [9.164, 0.213, 7.29], [5.529, 4.785, 5.782], [2.496, 9.928, 9.803], [5.599, 0.946, 5.996], [9.341, 0.075, 5.673], [10.158, 3.631, 10.451], [7.541, 5.536, 7.352], [2.897, 3.779, 6.235], [4.812, 2.483, 16.354], [0.413, 10.182, 5.411], [8.28, 0.438, 8.611], [4.44, 1.233, 10.099], [4.138, 5.215, 8.073], [7.196, 8.347, 5.799], [0.553, 5.663, 9.304], [7.524, 8.375, 11.785], [1.977, 1.074, 15.343], [5.429, 3.098, 14.942], [1.939, 8.664, 8.952], [5.09, 7.597, 12.775], [1.435, 9.415, 7.651], [3.192, 10.084, 5.763], [8.231, 4.339, 5.11], [7.992, 3.148, 11.824], [5.116, 2.912, 7.536], [6.744, 0.899, 8.326], [8.638, 6.856, 9.426], [7.1, 5.345, 5.792], [7.702, 2.66, 6.837], [7.386, 6.855, 8.295], [5.438, 3.69, 11.69], [7.171, 6.848, 5.112], [10.19, 6.848, 9.938], [1.063, 4.204, 9.811], [0.444, 0.79, 15.831], [7.489, 4.245, 9.858], [4.064, 10.285, 9.57], [6.763, 7.309, 12.77], [8.51, 9.619, 11.405], [1.708, 10.411, 6.394], [7.702, 8.119, 7.329], [9.097, 1.572, 5.022], [4.306, 6.449, 9.122], [10.48, 6.805, 11.613], [4.488, 10.1, 7.992], [6.295, 1.896, 7.134], [0.538, 8.172, 9.589], [0.174, 2.263, 16.551], [5.653, 8.899, 5.817], [4.717, 10.113, 6.382], [10.487, 3.394, 6.324], [2.073, 4.094, 11.03], [4.001, 8.743, 12.185], [3.118, 7.563, 8.741], [4.739, 6.001, 23.978], [1.163, 5.946, 20.222], [5.152, 5.987, 18.75], [6.178, 9.504, 22.452], [10.41, 2.466, 18.639], [3.946, 4.328, 18.178], [0.284, 9.837, 16.6], [7.834, 0.752, 19.845], [2.606, 7.729, 19.836], [1.259, 0.807, 18.515], [6.408, 2.607, 20.242], [6.448, 5.928, 20.334], [2.298, 6.003, 23.927], [0.928, 2.504, 22.446], [9.99, 9.503, 23.978], [5.063, 0.754, 22.16], [3.723, 5.955, 20.186], [5.167, 2.448, 18.512], [8.999, 9.492, 20.112], [10.312, 7.754, 22.164], [5.246, 9.405, 18.499], [5.064, 7.752, 22.165], [4.01, 7.628, 18.303], [10.314, 4.254, 22.162], [0.002, 9.571, 18.686], [2.298, 2.504, 23.92], [6.526, 7.585, 18.35], [8.844, 4.252, 23.555], [6.181, 2.503, 22.456], [7.822, 4.245, 19.83], [9.99, 6.003, 23.978], [7.871, 7.793, 19.824], [5.438, 9.374, 16.517], [5.064, 4.252, 22.164], [2.339, 0.751, 21.964], [6.552, 4.336, 18.177], [0.929, 6.004, 22.452], [2.298, 9.507, 23.925], [3.592, 4.251, 23.552], [7.549, 2.506, 23.934], [7.592, 4.249, 21.971], [9.21, 7.929, 18.09], [2.544, 4.266, 19.806], [10.448, 6.082, 18.463], [7.591, 0.759, 21.971], [1.252, 4.324, 18.149], [7.59, 7.753, 21.97], [4.739, 9.502, 23.976], [3.592, 0.752, 23.55], [8.94, 2.541, 20.094], [6.178, 6.002, 22.454], [6.364, 1.872, 14.316], [3.593, 7.752, 23.553], [7.548, 9.507, 23.925], [6.479, 9.462, 20.251], [2.342, 4.255, 21.966], [1.246, 9.47, 20.327], [8.843, 7.753, 23.554], [9.992, 2.502, 23.975], [10.312, 0.753, 22.16], [8.987, 6.04, 19.882], [9.245, 0.756, 18.357], [4.739, 2.501, 23.978], [3.721, 2.5, 19.955], [9.113, 3.9, 14.517], [2.691, 0.706, 19.855], [7.549, 6.004, 23.927], [1.177, 2.645, 20.287], [9.194, 4.206, 18.152], [2.341, 7.753, 21.97], [0.928, 9.503, 22.45], [8.844, 0.753, 23.554], [4.18, 10.056, 13.128], [10.423, 5.576, 13.972], [3.974, 0.693, 18.147], [9.802, 0.565, 14.68], [9.785, 6.153, 16.127], [6.463, 0.803, 18.388], [8.076, 4.704, 16.276], [3.748, 9.464, 20.004], [4.181, 0.197, 15.496], [4.084, 3.196, 14.021], [2.334, 8.298, 12.191], [9.106, 8.415, 15.651], [8.514, 1.965, 13.752], [3.538, 4.784, 12.323], [1.199, 7.736, 18.369], [1.878, 4.866, 14.193], [6.236, 4.441, 15.17], [2.343, 3.461, 15.985], [0.292, 7.83, 13.919], [5.534, 1.244, 11.976]]}, "structure_after_r2SCAN": {"cell_angstrom": [10.5, 10.5, 29.0], "elements": "Si O O O O O O O O O Si O Si O O Si Si Si O O O O Si O O O O O Si O O Si O O O Si Si O O O O O O O O Si O Si O O Si Si Si O Si Si Si Si O O Si O O Si O O O Si O O Si O O O Hf Hf Hf O O Hf Hf O O O O Hf O O O Hf O O Hf O O O Hf O O Hf Hf Hf O Hf O O O O Hf O Hf O O O Hf Hf O O O O Hf O Hf O Hf O O O O Hf O O O O O O O Hf O O O O Hf Hf O Eu O O O O Eu O La O O La Eu Eu O O O La O La", "tags": "10111111100010110000100100100100111111000100100010111111100011001100011121121111111122221112121212122121122122222111212221212212122211211121122211111111111111111111", "positions_angstrom": [[6.938, 4.431, 11.22], [1.604, 3.578, 8.432], [8.854, 1.775, 9.371], [10.178, 9.437, 11.699], [7.13, 5.846, 11.946], [8.367, 9.789, 9.75], [7.955, 0.479, 12.102], [4.104, 6.237, 10.615], [4.754, 9.147, 10.59], [5.848, 6.997, 8.794], [1.526, 3.075, 6.898], [8.261, 9.441, 5.167], [8.772, 3.108, 10.218], [1.726, 1.472, 6.833], [7.504, 7.149, 14.212], [0.721, 8.274, 12.233], [8.939, 3.014, 5.813], [4.393, 4.19, 6.84], [9.164, 0.213, 7.29], [5.529, 4.785, 5.782], [2.507, 9.867, 9.808], [5.599, 0.946, 5.996], [9.341, 0.075, 5.673], [10.286, 3.462, 10.561], [7.541, 5.536, 7.352], [2.897, 3.779, 6.235], [4.779, 2.654, 16.041], [0.413, 10.182, 5.411], [8.28, 0.438, 8.611], [4.383, 1.222, 10.066], [4.138, 5.215, 8.073], [7.196, 8.347, 5.799], [0.38, 5.549, 9.3], [7.68, 8.397, 11.92], [2.01, 1.175, 14.994], [5.415, 3.131, 14.607], [1.957, 8.634, 8.914], [5.182, 7.583, 12.701], [1.435, 9.415, 7.651], [3.192, 10.084, 5.763], [8.231, 4.339, 5.11], [7.974, 3.136, 11.722], [5.116, 2.912, 7.536], [6.744, 0.899, 8.326], [8.604, 6.9, 9.432], [7.1, 5.345, 5.792], [7.702, 2.66, 6.837], [7.386, 6.855, 8.295], [5.498, 3.803, 11.386], [7.171, 6.848, 5.112], [10.158, 6.829, 9.909], [1.081, 4.18, 9.828], [0.506, 0.836, 15.485], [7.721, 4.302, 9.752], [4.064, 10.261, 9.554], [6.83, 7.266, 12.739], [8.56, 9.67, 11.384], [1.708, 10.411, 6.394], [7.702, 8.119, 7.329], [9.097, 1.572, 5.022], [4.298, 6.492, 9.065], [10.495, 6.853, 11.563], [4.488, 10.1, 7.992], [6.295, 1.896, 7.134], [0.572, 8.085, 9.511], [0.078, 2.329, 16.073], [5.653, 8.899, 5.817], [4.717, 10.113, 6.382], [10.487, 3.394, 6.324], [2.134, 4.228, 10.998], [4.091, 8.698, 12.043], [3.124, 7.561, 8.592], [4.748, 6.17, 23.52], [1.151, 6.085, 19.779], [5.095, 6.14, 18.35], [6.187, 9.673, 21.993], [10.334, 2.654, 18.193], [3.858, 4.486, 17.778], [0.4, 9.921, 16.301], [7.83, 0.912, 19.409], [2.584, 7.881, 19.404], [1.227, 1.021, 18.103], [6.394, 2.789, 19.81], [6.429, 6.078, 19.896], [2.307, 6.172, 23.469], [0.937, 2.672, 21.988], [9.999, 9.672, 23.52], [5.072, 0.923, 21.702], [3.689, 6.119, 19.773], [5.156, 2.597, 18.144], [8.987, 9.668, 19.732], [10.321, 7.922, 21.705], [5.242, 9.536, 18.107], [5.073, 7.921, 21.706], [3.978, 7.782, 17.877], [10.323, 4.423, 21.704], [-0.013, 9.743, 18.326], [2.307, 2.672, 23.461], [6.496, 7.688, 17.934], [8.853, 4.42, 23.097], [6.19, 2.672, 21.998], [7.789, 4.421, 19.365], [9.999, 6.171, 23.52], [7.859, 7.963, 19.389], [5.53, 9.506, 16.154], [5.072, 4.42, 21.706], [2.348, 0.919, 21.506], [6.448, 4.507, 17.748], [0.938, 6.172, 21.994], [2.307, 9.675, 23.466], [3.6, 4.419, 23.094], [7.558, 2.674, 23.476], [7.6, 4.417, 21.513], [9.154, 8.176, 17.694], [2.484, 4.427, 19.394], [10.398, 6.232, 17.985], [7.6, 0.927, 21.513], [1.169, 4.443, 17.722], [7.599, 7.921, 21.512], [4.748, 9.671, 23.517], [3.601, 0.92, 23.092], [8.902, 2.71, 19.63], [6.187, 6.17, 21.996], [6.502, 1.962, 14.218], [3.602, 7.92, 23.095], [7.557, 9.675, 23.466], [6.48, 9.614, 19.796], [2.35, 4.423, 21.507], [1.264, 9.652, 19.895], [8.852, 7.921, 23.096], [10.001, 2.67, 23.517], [10.321, 0.921, 21.702], [8.951, 6.211, 19.41], [9.218, 0.897, 17.924], [4.748, 2.669, 23.52], [3.678, 2.646, 19.523], [8.991, 4.197, 14.284], [2.681, 0.846, 19.417], [7.558, 6.173, 23.468], [1.12, 2.844, 19.845], [9.092, 4.375, 17.686], [2.35, 7.921, 21.511], [0.937, 9.672, 21.992], [8.853, 0.921, 23.096], [4.258, 10.049, 12.926], [10.535, 5.698, 13.808], [3.964, 0.806, 17.739], [9.877, 0.449, 14.355], [9.874, 6.366, 15.9], [6.44, 0.98, 17.983], [7.779, 5.238, 15.807], [3.735, 9.603, 19.582], [4.198, 0.309, 15.182], [4.169, 2.88, 13.582], [2.41, 8.273, 12.063], [9.146, 8.667, 15.336], [8.641, 2.107, 13.711], [3.662, 4.896, 12.301], [1.142, 7.888, 17.994], [2.035, 4.924, 14.084], [5.94, 4.635, 14.606], [2.382, 3.527, 15.798], [0.379, 7.977, 13.78], [5.569, 1.386, 11.868]]}, "run_times": ["melt and quench of 2 cells with the learned potential PET-MAD, 64 runs (164 atoms): 2,066 to 4,894 s each on 4 vCPUs (AMD EPYC, Intel Xeon).", "r²SCAN relaxation in VASP, 127 runs (164 atoms): 2,316 to 6,812 s each on 16 vCPUs (AMD EPYC, Intel Xeon).", "HSE06 single point in VASP, 4 runs (164 atoms): 1,960 to 2,099 s each on 16 vCPUs (AMD EPYC)."]}